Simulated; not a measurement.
{"formula": "TiAl", "space_group": "P4/mmm", "property": "dilute substitutional solute", "of": {"solute": "Cu"}, "method": {"name": "r²SCAN supercell, relaxed in a fixed cell and corrected for its strain", "program": "dft", "known_error": "In pure non-magnetic metals, plain r²SCAN missed 22 measured heats of solution by 0.13 eV on average and up to 0.5, 32 changes of volume by 0.6 Å³ and up to 3.8, with transition metals' the worst, and 18 bindings with a vacancy by 0.07 eV and up to 0.2, and all three heats at saturation were 0.3 to 0.7 eV too high; no compound was checked; no magnet was checked in this functional."}, "notes": ["Those differ slightly, which adds to the error of any difference between the runs, and can by itself fail a check.", "One atom of Cu took the place of one of Al or Ti in an antiferromagnetic supercell of 48 atoms that repeats every 9.4 Å, and the atoms were relaxed in the fixed cell. Each of two unlike sites was calculated.", "No site between the atoms was calculated. Each relaxation kept its starting symmetry, so a lower form with less would have been missed. Zero-point motion and the entropy of vibrations are left out."], "caution": "The crystal's structure or ground state is in some doubt; see the notes after the results.", "structure": {"cell": {"a": 2.81, "c": 4.075}, "sites": [["Ti", "1a", 0, 0, 0], ["Al", "1d", 0.5, 0.5, 0.5]], "relaxed_in": "r²SCAN", "starting_structure": "a calculated one from the Materials Project"}, "values": {"replaces": "Al", "heat_of_solution_from_its_element_eV": -0.09, "chemical_potential_of_the_replaced_atom_for_that_heat_from_its_element_eV": -0.74, "heat_of_solution_at_saturation_eV": 0.23, "change_of_volume_Å3_per_solute_atom": -2.2}, "ground_state": {"method": "r²SCAN", "program": "dft", "energy_above_hull_meV_per_atom": 0, "magnetic_order": "antiferromagnetic", "kind_of_order_is_decided_in_this_method": false}, "notes_on_the_results": {"notes": ["Its heat of solution on Al is −0.09 eV, counted from fcc Cu (space group Fm-3m), so dissolving it gives off heat. That is for the growth of the host that favours the solute most, with a chemical potential, counted from the element at 0 K, of −0.74 eV for Al, in equilibrium with solid Ti₃Al from the Materials Project. It would be 0.38 eV on Ti, in the growth that favours each. So those differences aren't site preferences. In a growth in which the host is poorest in Al, the Cu prefers the site of Al to that of Ti by 0.69 eV. In a growth in which the host is poorest in Ti, the Cu prefers the site of Al to that of Ti by 0.24 eV. At saturation the heat on Al is 0.23 eV, with chemical potentials, counted from the elements at 0 K, of −0.31 eV for Cu and −0.74 eV for Al, in equilibrium with solid TiCuAl from our own calculations and solid Ti₃Al from the Materials Project. That heat depends on how stable solid TiCuAl really is, for which only a predicted structure was used. The higher that is, the less dissolves.", "Relaxing moves the nearest atoms: 4 Al by 0.05 Å inwards on average; 8 Ti by 0.01 Å inwards on average. By the cell's stress and the host's bulk modulus, each atom of Cu would shrink the crystal by 2.2 Å³, or 14% of a mean atom's volume. The Cu has next to no moment.", "The remaining notes are on the crystal's structure and ground state.", "The magnetic order is undecided, since the lowest states are too close to rank with confidence. Only some starts reach its moments, and DFT often gives such a metal moments that the real one lacks, so this one's may not be real."]}, "run_times": {"this_property": ["Choice of a supercell: 3 s on 16 vCPUs (AMD EPYC).", "r²SCAN single point, 9 runs (spin-polarised): from 29 s (4 atoms, 2,520 k-points) to 10 min (48 atoms, 210 k-points) on 16 vCPUs (AMD EPYC), summing to 27 min.", "r²SCAN relaxation in a fixed cell, 4 runs (48 atoms, 3×3×3 k-mesh, spin-polarised): from 75 s (4 steps) to 2.4 min (5 steps) on 16 vCPUs (AMD EPYC), summing to 6.8 min.", "r²SCAN relaxation in a fixed cell, with its SCF unconverged (48 atoms, 3×3×3 k-mesh, spin-polarised, 2 steps): 34 min on 16 vCPUs (AMD EPYC).", "r²SCAN relaxation in a fixed cell (48 atoms, 3×3×3 k-mesh, spin-polarised, 4 steps): 22 min on 32 vCPUs (AMD EPYC).", "Together these used 30 vCPU-hours.", "Its runs, timed or not, include those on the perfect crystal, but not any shared ones behind its elements' energies and its competing phases."]}}